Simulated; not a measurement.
{"subject": "GaAs with Hf on 6.25% of the Ga sites (1.4×10²¹ cm⁻³)", "series": ["Dopants on 6.25% of the Ga sites of GaAs (1.4×10²¹ cm⁻³)", "Hf on Ga in GaAs"], "host": {"name": "GaAs", "space_group": "F-43m", "conventional_vectors_ang": {"a": [5.668, 0.0, 0.0], "b": [0.0, 5.668, 0.0], "c": [0.0, 0.0, 5.668]}, "about": "Its lattice was relaxed beforehand in our DFT code, with r²SCAN.", "conduction_edge_at": "Γ", "valence_edge_at": "Γ"}, "cell": {"about": "One neutral dopant in a periodic cell with the undoped lattice, so the dopants form an ordered array, all of them substitutional, with no pairs, clusters or compensating defects. It doesn't show whether so much can be dissolved, or how much of it would be active in a real sample. In particular, one neutral dopant can't form a negative DX centre by taking another's electron.", "formula": "Ga15As16Hf", "nearest_dopants_apart_ang": 9.8, "vectors_ang": [[-5.668, 5.668, 5.668], [5.668, -5.668, 5.668], [5.668, 5.668, -5.668]]}, "structure": {"method": "r²SCAN in VASP 6.6.1 (our patched build), on a k-mesh of 3×3×3, through Γ, with our own optimiser. PBEsol first relaxed 6 starts with no symmetry in a cell of 64 atoms: the dopant on its site, with its neighbours moved out or in, with a bond broken in either of two ways, and shaken. r²SCAN then relaxed the lowest few there, each with the symmetry that it nearly had, and the best once more with no symmetry and a bond stretched. The lowest, and up to three others that might be lower at this concentration, were then relaxed in this cell. A form with less symmetry is taken only if it's lower by about 0.03 eV. In r²SCAN, a dopant whose valence differs from the replaced atom's began with a moment, and unless one is given lost it, or was lower without it. A hybrid's own relaxation, which wasn't run, might trap a carrier that this leaves free.", "site": "Ga site, beside 4 As", "point_group": "-43m", "keeps_the_site's_symmetry": true, "dopant's_move_ang": 0.0, "bonds_ang": ["As 2.565", "As 2.565", "As 2.565", "As 2.565"], "moment_bohr_magnetons": 0.91, "the_replaced_atom's_bonds_ang": ["As 2.454", "As 2.454", "As 2.454", "As 2.454"], "atoms_near_the_dopant_ang": ["Hf 0.000 0.000 0.000", "As 1.481 -1.481 -1.481", "As -1.481 1.481 -1.481", "As -1.481 -1.481 1.481", "As 1.481 1.481 1.481", "Ga -0.002 -2.864 2.864", "Ga -0.002 2.864 -2.864", "Ga -2.864 -0.002 2.864", "Ga 2.864 2.864 0.002", "Ga 2.864 0.002 2.864", "Ga -2.864 2.864 -0.002", "Ga 0.002 2.864 2.864", "Ga 0.002 -2.864 -2.864", "Ga 2.864 -0.002 -2.864", "Ga 2.864 -2.864 -0.002", "Ga -2.864 0.002 -2.864", "Ga -2.864 -2.864 0.002"]}, "lattice_strain": {"method": "r²SCAN in VASP 6.6.1 (our patched build): the doped cell's stress, less the undoped cell's and corrected for the plane waves' cutoff and the forces left on its atoms, over the host's stiffness. This is the strain that would free the cell, to first order, averaged over the dopant's orientations. It includes the free carriers' own effect. The bands below are at the undoped lattice, and the gap's further change is the undoped host's under this strain, in r²SCAN.", "known_error": "Against measured lattices, for 17 dopants in Si, Ge, diamond, GaAs, GaSb and two oxides, the median error in the strain over the dopants' density was 0.25 Å³, or 9%, with every sign right, which passed our check. In those oxides, Nb's in SrTiO₃ was 1% too large, and Sn's in In₂O₃ 37% too small. It has no layered host.", "mean_linear_strain_percent": 0.575, "linear_strain_over_the_dopants'_density_ang3": 4.19, "gap's_further_change_eV": -0.138}, "bands": {"method": "Each method is a self-consistent run in VASP 6.6.1 (our patched build) on the structure above, with a Gaussian smearing of 0.08 eV and no spin–orbit coupling. Our own script unfolds its orbitals by projecting them on the host's Bloch states. A doped cell's band edge is where most of the weight of the host's edge state has gone, so the dopant's own states may lie in the gap beyond it. Where the dopant splits degenerate states, an edge or valley is the mean of those that fold onto one k-point of the cell. Changes are from the same cell with no dopant, and an edge's own shift is against the mean potential at the cores of the host's atoms beyond the dopant's neighbours. A share on an atom is that of the weight within all the atoms' spheres. Carriers count as free where over half of their orbital (or 35%, if that gives a whole number of them) lies on the host's few states nearest the edge, or nearly all on its nearest dozen, and the edge itself holds some. Two filled orbitals that share one such state evenly count as one. The plane waves reach 430 eV, with the PAW files As_GW, Ga_d_GW and Hf_pv. The array folds host states near the conduction edge onto each other, and the dopant's self-consistent potential mixes them. The scattering potential is the root-mean-square matrix element between those that first become nearly level, about 0.41 eV from the edge and 1.11 Å⁻¹ apart, times the cell's volume. Where a second band is nearly level at the same wavevector, the mean includes the element with it too, which may be zero by symmetry. In the Born approximation the rate of scattering between them goes as its square. It isn't a mobility, and says nothing of scattering between other states. It's left out where the dopant mixes them strongly with further levels. Levels are from the doped cell's valence edge, and their ranges are over the k-points that were run. The dopant's own are the states with over a quarter of their weight on it, within the energies that were looked at.", "known_error": "Which of a dopant's carriers are bound, and its own levels, weren't checked against measurements, and one dopant in a cell can't be a mixture of charge states. Mo on 6.25% of In₂O₃'s In sites has no free electrons here in HSE06, though measured Mo-doped films have 2 to 5×10²⁰ cm⁻³. In our tests on F in ZnO and Al in Si, a cutoff of 620 eV with finer grids moved the meta-GGAs' change of gap, Fermi level and mass by at most 1%. For Al in 54 atoms of Si, a finer k-mesh moved HSE06's by 3%, 1% and under 1%. The array's shape matters. For 147 dopants in two shapes of cell, scaled to one concentration, r²SCAN's change of gap differed by a median of 0.012 eV (28% of it), and for one in ten by over 0.04 eV, or more than its own size. ", "HSE06, a screened hybrid": {"k_mesh": "2×2×2, shifted off Γ", "spin": "It was started with a moment, and the array's moments are all parallel. An edge's level is the two spins' mean.", "outcome": "It gives no free carriers to the host's bands. The Fermi level lies in a partly filled band of the dopant's own making.", "moment_bohr_magnetons": {"cell": 1.0, "in_the_dopant's_sphere": 0.43, "in_its_neighbours'": -0.04}, "undoped_gap_eV": 1.3, "gap_change_eV": 0.339, "conduction_edge": {"shift_eV": 0.117, "weight_kept_percent": 90, "on_the_dopant_percent": 0.5, "minority_spin_over_majority_eV": 0.022}, "valence_edge": {"shift_eV": -0.222, "weight_kept_percent": 90, "on_the_dopant_percent": 5.1, "minority_spin_over_majority_eV": 0.019}, "next_valleys": [{"band": "conduction", "at": "L", "from_the_edge_when_undoped_eV": 0.414, "change_eV": -0.09}], "scattering_potential_for_electrons_eV_ang3": 73.0, "energies_looked_at_eV": [-1.2, 5.1]}, "r²SCAN, a meta-GGA": {"k_mesh": "6×6×6, shifted off Γ", "spin": "It was started with a moment, and the array's moments are all parallel. An edge's level is the two spins' mean.", "outcome": "Its own states hold the Fermi level above the conduction edge, but each dopant gives no more than about 0.01 free electrons to that light band, which we count as none.", "moment_bohr_magnetons": {"cell": 0.98, "in_the_dopant's_sphere": 0.42, "in_its_neighbours'": -0.03}, "gap_change_eV": 0.345, "conduction_edge": {"shift_eV": 0.125, "weight_kept_percent": 90, "on_the_dopant_percent": 0.6, "minority_spin_over_majority_eV": 0.021}, "valence_edge": {"shift_eV": -0.22, "weight_kept_percent": 89, "on_the_dopant_percent": 5.6, "minority_spin_over_majority_eV": 0.019}, "next_valleys": [{"band": "conduction", "at": "L", "from_the_edge_when_undoped_eV": 0.411, "change_eV": -0.085}], "scattering_potential_for_electrons_eV_ang3": 70.0, "dopant's_own_levels": [{"shell": "d", "lies": "in the conduction band", "spin": "majority", "mean_eV": 1.54, "range_eV": [1.26, 1.74], "filled_percent": 48, "on_the_dopant_percent": 60}, {"shell": "d", "lies": "in the conduction band", "spin": "minority", "mean_eV": 2.17, "range_eV": [1.64, 2.94], "filled_percent": 0, "on_the_dopant_percent": 40}, {"shell": "d", "lies": "in the conduction band", "spin": "majority", "mean_eV": 2.25, "range_eV": [1.92, 2.53], "filled_percent": 0, "on_the_dopant_percent": 33}, {"shell": "d", "lies": "in the conduction band", "spin": "minority", "mean_eV": 4.15, "range_eV": [3.51], "filled_percent": 0, "on_the_dopant_percent": 33}], "energies_looked_at_eV": [-1.1, 4.7]}, "TASK, a meta-GGA made for band gaps": {"k_mesh": "6×6×6, shifted off Γ", "spin": "It was started with a moment, and the array's moments are all parallel. An edge's level is the two spins' mean.", "outcome": "It gives no free carriers to the host's bands. The Fermi level lies in a partly filled band of the dopant's own making.", "moment_bohr_magnetons": {"cell": 1.0, "in_the_dopant's_sphere": 0.57, "in_its_neighbours'": -0.1}, "gap_change_eV": 0.338, "conduction_edge": {"shift_eV": 0.136, "weight_kept_percent": 88, "on_the_dopant_percent": 0.4, "minority_spin_over_majority_eV": 0.036}, "valence_edge": {"shift_eV": -0.202, "weight_kept_percent": 91, "on_the_dopant_percent": 5.0, "minority_spin_over_majority_eV": 0.032}, "next_valleys": [{"band": "conduction", "at": "L", "from_the_edge_when_undoped_eV": 0.34, "change_eV": -0.099}], "conduction_band_at_the_level_that_one_electron_for_each_dopant_would_reach": {"slope_over_the_undoped_band's": 0.86, "at_each_pair_of_k_points": [0.87, 0.87, 0.83], "with_only_the_seven_nearest_put_down_to_the_array": 0.79, "with_the_array's_own_slowing": 0.68, "weight_kept_percent": 63, "on_the_dopant_percent": 14.0, "mostly_in_its_shell": "d", "on_the_replaced_atom_when_undoped_percent": 3.7}, "scattering_potential_for_electrons_eV_ang3": 71.0, "impurity_bands_in_the_gap": [{"spin": "majority", "mean_eV": 1.73, "range_eV": [1.47, 1.9], "filled_percent": 50, "on_the_dopant_percent": 64, "on_its_neighbours_percent": 4, "can_hold_electrons": 2}], "dopant's_own_levels": [{"shell": "d", "lies": "in the gap", "spin": "majority", "mean_eV": 1.73, "range_eV": [1.49, 1.9], "filled_percent": 49, "on_the_dopant_percent": 64}, {"shell": "d", "lies": "in the conduction band", "spin": "minority", "range_eV": [2.24, 3.18], "filled_percent": 0, "on_the_dopant_percent": 37}, {"shell": "d", "lies": "in the conduction band", "spin": "majority", "mean_eV": 2.78, "range_eV": [2.47, 2.98], "filled_percent": 0, "on_the_dopant_percent": 33}, {"shell": "d", "lies": "in the conduction band", "spin": "majority", "mean_eV": 4.64, "range_eV": [4.0, 5.14], "filled_percent": 0, "on_the_dopant_percent": 30}, {"shell": "d", "lies": "in the conduction band", "spin": "minority", "mean_eV": 4.9, "range_eV": [4.18, 5.29], "filled_percent": 0, "on_the_dopant_percent": 34}], "energies_looked_at_eV": [-1.2, 5.3]}, "LAK, a meta-GGA made for gaps and bonding": {"k_mesh": "6×6×6, shifted off Γ", "spin": "It was started with a moment, and the array's moments are all parallel. An edge's level is the two spins' mean.", "outcome": "It gives no free carriers to the host's bands. The Fermi level lies in a partly filled band of the dopant's own making.", "moment_bohr_magnetons": {"cell": 1.0, "in_the_dopant's_sphere": 0.46, "in_its_neighbours'": -0.05}, "gap_change_eV": 0.319, "conduction_edge": {"shift_eV": 0.109, "weight_kept_percent": 89, "on_the_dopant_percent": 0.4, "minority_spin_over_majority_eV": 0.018}, "valence_edge": {"shift_eV": -0.209, "weight_kept_percent": 90, "on_the_dopant_percent": 5.5, "minority_spin_over_majority_eV": 0.015}, "next_valleys": [{"band": "conduction", "at": "L", "from_the_edge_when_undoped_eV": 0.276, "change_eV": -0.085}], "scattering_potential_for_electrons_eV_ang3": 68.0, "impurity_bands_in_the_gap": [{"spin": "majority", "mean_eV": 1.61, "range_eV": [1.38, 1.74], "filled_percent": 70, "on_the_dopant_percent": 62, "on_its_neighbours_percent": 5, "can_hold_electrons": 1}], "dopant's_own_levels": [{"shell": "d", "lies": "in the gap", "spin": "majority", "range_eV": [1.4, 1.83], "filled_percent": 49, "on_the_dopant_percent": 63}, {"shell": "d", "lies": "in the conduction band", "spin": "minority", "mean_eV": 2.46, "range_eV": [1.88, 3.19], "filled_percent": 0, "on_the_dopant_percent": 40}, {"shell": "d", "lies": "in the conduction band", "spin": "majority", "mean_eV": 2.5, "range_eV": [2.2, 2.76], "filled_percent": 0, "on_the_dopant_percent": 36}, {"shell": "d", "lies": "in the conduction band", "spin": "minority", "range_eV": [4.13, 4.84], "filled_percent": 0, "on_the_dopant_percent": 32}], "energies_looked_at_eV": [-1.1, 4.9]}}, "run_times": ["PBEsol relaxation of a doped cell in VASP, 6 runs (64 atoms): 263 to 529 s each on 16 vCPUs (AMD EPYC, Intel Xeon).", "r²SCAN relaxation of a doped cell in VASP, 4 runs (64 atoms): 1,319 to 14,547 s each on 32 vCPUs (AMD EPYC, Intel Xeon).", "r²SCAN relaxation of a doped cell in VASP (32 atoms): 671 s on 16 vCPUs (Intel Xeon).", "r²SCAN stress of the doped cell in VASP (32 atoms): 1,374 s on 16 vCPUs (AMD EPYC).", "r²SCAN stress of the undoped cell in VASP (32 atoms): 564 s on 16 vCPUs (Intel Xeon).", "r²SCAN bands of the doped cell in VASP (32 atoms): 681 s on 32 vCPUs (AMD EPYC).", "r²SCAN bands of the undoped cell in VASP (32 atoms): 612 s on 16 vCPUs (AMD EPYC).", "TASK bands of the doped cell in VASP (32 atoms): 879 s on 32 vCPUs (AMD EPYC).", "TASK bands of the undoped cell in VASP (32 atoms): 593 s on 16 vCPUs (AMD EPYC).", "LAK bands of the doped cell in VASP (32 atoms): 666 s on 32 vCPUs (Intel Xeon).", "LAK bands of the undoped cell in VASP (32 atoms): 510 s on 16 vCPUs (Intel Xeon).", "HSE06 bands of the doped cell in VASP (32 atoms): 3,020 s on 32 vCPUs (AMD EPYC).", "HSE06 bands of the undoped cell in VASP (32 atoms): 886 s on 32 vCPUs (AMD EPYC)."]}